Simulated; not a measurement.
{"formula": "CuAlO2", "space_group": "R-3m", "property": "point defect", "of": {"defect": "O vacancy"}, "method": {"name": "r²SCAN supercell at one k-point, searched from several starting structures in PBEsol, corrected for its size, and set against HSE06's band edges", "program": "VASP 6.6.1, with our DFT code for the band edges and the permittivity, and pydefect 0.10.1 for the correction", "known_error": "Seven anion vacancies' levels were 0.6 eV from measured ones on average; formation energies were 0.5 eV off for Schottky and Frenkel pairs, nearly all in halides, and a like calculation of neutral oxygen vacancies was 0.8 eV off."}, "notes": ["Charges from +2 to 0 were calculated, in a supercell of 80 atoms whose images lie 9.9 Å apart. There, at one mean-value k-point, away from Γ, VASP relaxed seven defect structures with PBEsol, and then, with r²SCAN, the best at each charge that the defect held. A relaxation stops, often at its first step in the second functional, once it is predicted to gain under 4 meV more in the first or 8 meV in the second, and that gain is counted. One that runs out of steps may have up to 50 meV left. The size correction (after Kumagai and Oba) uses a static permittivity of 6.7 to 10.2 by axis.", "O₂ is taken as no richer than at 1000 K and 1 bar, and all else is at 0 K.", "The remaining notes are on the crystal's structure and ground state.", "r²SCAN puts Cu's and Ag's filled d levels too high, so such a compound's gap is typically 0.8 to 1.5 eV too narrow, and can close."], "caution": "Some of these results are doubtful; see the notes after them.", "values": {"host_band_gap_eV": 3.48, "stable_charges": [2, 1, 0], "further_charges_may_be_stable": true, "transition_levels": [{"charges": "+2/+1", "above_valence_band_eV": 0.5, "below_conduction_band_eV": 2.98}, {"charges": "+1/0", "above_valence_band_eV": 1.1, "below_conduction_band_eV": 2.38}], "formation_energy_with_fermi_level_at_valence_band_top_eV": {"+2": 2.73, "+1": 3.23, "0": 4.33}, "formation_energy_with_fermi_level_in_mid_gap_eV": 4.33, "growth_for_these_energies": {"favours_the_defect": "most", "chemical_potentials_from_elements_at_0_K_eV": {"O": -1.76}, "in_equilibrium_with": ["elemental Cu", "solid Al₂O₃ from the Materials Project"]}, "opposite_growth": {"chemical_potentials_from_elements_at_0_K_eV": {"O": -1.33}, "in_equilibrium_with": ["solid Al₂O₃ from the Materials Project", "solid CuO from the Materials Project"], "adds_to_formation_energy_eV": 0.43}, "unpaired_electrons": {"+2": 0, "+1": 1, "0": 0}, "capture_of_a_carrier": {"charge_before": 1, "captures": "electron", "zero_phonon_line_eV": 2.38, "relaxation_energy_eV": 0.55, "mean_phonon_energy_meV": 51, "huang_rhys_factor": 10.9, "classical_barrier_to_nonradiative_capture_eV": 1.51, "emission_peak_if_radiative_eV": 1.83, "emission_width_at_300_K_eV": 0.45}}, "structure": {"cell": {"a": 2.845, "c": 16.943}, "sites": [["Cu", "3a", 0, 0, 0], ["Al", "3b", 0, 0, 0.5], ["O", "6c", 0, 0, 0.1098]], "relaxed_in": "r²SCAN", "starting_structure": "a calculated one from the Materials Project"}, "ground_state": {"method": "r²SCAN", "program": "our DFT code", "energy_above_hull_meV_per_atom": 0, "magnetic_order": "none"}, "notes_on_the_results": {"notes": ["Aligned by the mean electrostatic potential, HSE06's valence-band top lies 0.87 eV below r²SCAN's, and its conduction-band bottom 0.35 eV above r²SCAN's, whose gap is 2.26 eV with the supercell's settings. Unless it is said below, a deep level stays put while those edges move, so its depth changes by that edge's shift.", "At a charge of +2, its nearest Cu (at first 1.86 Å away) moves by under 0.05 Å on average, and its 3 nearest Al (at first 1.90 Å away) move about 0.2 Å outwards. At a charge of +1, with one unpaired electron and 53% of the atoms' spin on seven Cu, its nearest Cu (at first 1.86 Å away) moves about 0.15 Å inwards, and its 3 nearest Al (at first 1.90 Å away) move about 0.1 Å outwards. At a charge of 0, its nearest Cu (at first 1.86 Å away) moves about 0.4 Å inwards, and its 3 nearest Al (at first 1.90 Å away) move by under 0.05 Å on average.", "At a charge of +1 the defect can capture an electron from the conduction-band bottom, which frees 2.38 eV. The atoms then move, by 2.5 amu^½ Å in mass-weighted distance, and give 0.55 eV to phonons, so the emission peaks at 1.83 eV. Of that relaxation, 0.16 eV is the correction for the cell's size, mostly for the ions' polarisation beyond it. The motion and its forces are only those within the cell. By the forces that set off that motion, the phonons' mean energy is 51 meV, and so the Huang–Rhys factor is 11. That makes the band 0.39 eV wide at half its height in the cold, and 0.45 eV at 300 K. The two states' parabolas cross 1.5 eV up, which is the classical barrier to capture without light. Any error in HSE06's gap passes into these energies. Stiff modes rule the phonons' mean energy, so the Huang–Rhys factor is a lower bound. In our tests in GaN, this method's emission peaks were 0.15 to 0.9 eV too low.", "No run was made at a negative charge, since the search stops where PBEsol shows no level of the defect's own for more electrons, so such a state isn't ruled out.", "The level (+2/+1) lies inside r²SCAN's own valence band, and would leave the gap if it moved with that edge to HSE06's. HSE06 often makes so wide a gap too narrow, by a few tenths of an eV or, in the widest, by over 2 eV, so levels may lie further from one edge or both than is given, and one just inside the true gap may be missed. The edges' error also passes into the formation energies of charged states, and of those with a shallow or localised carrier."]}, "run_times": {"this_property": ["Our DFT code, r²SCAN single point (4 atoms, 256 k-points): 4 s on 4 vCPUs (Intel Xeon).", "Our DFT code, HSE06 single point with band energies (4 atoms, 256 k-points, bands at 5 k-points): 23 s on 16 vCPUs (AMD EPYC).", "Our DFT code, r²SCAN single point with band energies (4 atoms, 500 k-points, bands at 4 k-points): 5 s on 4 vCPUs (AMD EPYC).", "Our DFT code, r²SCAN DFPT Γ-point phonons, permittivity and Born charges with their ground state (4 atoms, 400 k-points, further k-points of its own for the field's response): 13 s on 4 vCPUs (AMD EPYC).", "pydefect, finite-size charge corrections, 7 runs: 2 s each on 4 vCPUs (AMD EPYC), summing to 14 s.", "Its runs, timed or not, include those on the perfect crystal, and any on an element, but not those behind its hull of competing phases."]}}